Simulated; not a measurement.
{"formula": "Sc8CP3Se3", "space_group": "R-3m", "property": "plasma frequency and Fermi velocity", "method": {"name": "r²SCAN", "program": "The DFT code and BoltzTraP2 26.3.1", "known_error": "In our tests on 28 metals, its plasma frequencies missed the measured ones by 13% in the median and were mostly too high, most of all in the magnets Fe and FeSn, at 1.7 and 2.6 times the measured."}, "notes": ["BoltzTraP2 interpolated the bands from 198 irreducible k-points. The sums over the Fermi surface are at 300 K, without spin–orbit coupling. The plasma frequency is Drude's, unscreened. All electrons are taken to have one mean free path λ, which isn't calculated. Correlations that make electrons heavier are left out."], "values": {"plasma_frequency_eV": 2.9, "rms_fermi_velocity_1e5_m_per_s": 3.32, "resistivity_times_mean_free_path_1e-16_ohm_m2": 21.5, "lowest_plasma_frequency_eV": 2.18, "highest_plasma_frequency_eV": 3.21, "resistivity_times_mean_free_path_along_best_axis_1e-16_ohm_m2": 17.9, "resistivity_times_mean_free_path_along_worst_axis_1e-16_ohm_m2": 36.4}, "structure": {"cell": {"a": 7.449, "c": 18.734}, "sites": [["Sc", "6c", 0, 0, 0.2587], ["Sc", "18h", 0.1506, 0.8494, 0.0695], ["C", "3a", 0, 0, 0], ["P", "9e", 0.5, 0, 0], ["Se", "9d", 0.5, 0, 0.5]], "relaxed_in": "r²SCAN", "starting_structure": "a calculated one from the Alexandria database"}, "ground_state": {"method": "r²SCAN", "program": "dft", "energy_above_hull_meV_per_atom": 53, "magnetic_order": "none"}, "notes_on_the_results": {"notes": ["The plasma frequency is 3.21 eV in the ab plane and 2.18 along c, with a root mean square of 2.90. On their own k-mesh, these sums have 0.58 states per eV and atom at the Fermi level.", "The resistivity times λ is 17.9 × 10⁻¹⁶ Ω m² in the ab plane and 36.4 along c, with a harmonic mean of 21.5."]}, "run_times": {"this_property": ["r²SCAN single point with band energies, 5 runs (15 atoms, 196 k-points): from 6 s (bands at 40 k-points) to 29 s (bands at 320 k-points) on 16 vCPUs, summing to 90 s.", "BoltzTraP2, band interpolation and Boltzmann transport, 3 runs (15 atoms, 5 bands): from 3 s (40 irreducible k-points) to 4 s (198 irreducible k-points) on 4 vCPUs (AMD EPYC), summing to 11 s.", "Together these used 25 vCPU-minutes."]}}